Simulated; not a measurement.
{"formula": "K2TiO3", "space_group": "Cmcm", "property": "core-level shift in X-ray photoemission", "of": {"line": "Ti 2p", "reference": "titanium, in space group 194"}, "method": {"name": "r²SCAN without spin–orbit coupling, with a core electron taken out of one atom in a supercell of 48 atoms, and the valence electrons relaxed (ΔSCF). Our own script subtracts the reference crystal's result", "program": "VASP 6.6.1, with our DFT code and pydefect 0.10.1 for a charged supercell's images", "known_error": "In our tests on 16 lines of oxides with a gap, 11 shifts were 0.4 to 1.5 eV above the measured ones, by 1.1 on average, and the others, which were Ti's and those of the narrow-gap Bi₂O₂Se, were up to 0.8 below them."}, "notes": ["The hole leaves the supercell charged. The screening part includes a correction of +0.71 eV for its periodic images, with the electrons' permittivity of 2.8 to 3.5 that our DFT code gives in r²SCAN.", "Counted from the valence band's top, as the known error's measurements of such crystals are too, a shift tells as much of that top as of the atom's charge. Counted from the Fermi level, as most spectra are, the line would lie higher by up to that top's real distance from the conduction band. The top is r²SCAN's, whose error differs between kinds of state, so a small shift between two crystals with unlike tops may be the functional's.", "A positive shift is a higher binding energy than the reference's. The initial-state part is from the level's depth in the ground state, and the screening part is positive where the hole is screened less well than in the reference. Satellites, vibrations and surfaces are left out.", "The level's depth is from the crystal's own cell, and the screening part from two runs of the supercell with the same settings, with the hole and without. There the hole's atom is a species of its own, and the others may have softer PAW files.", "The reference was calculated at its measured structure.", "The remaining notes are on the crystal's structure and ground state.", "In a wide-gap oxide of Ti, V, Nb, Ta, Mo or W, the gap in r²SCAN is typically 0 to 15% below the measured edge of absorption, by our tests."], "structure": {"cell": {"a": 10.029, "b": 6.955, "c": 5.446}, "sites": [["K", "8g", 0.1624, 0.1482, 0.25], ["Ti", "4c", 0, 0.5852, 0.25], ["O", "4c", 0, 0.8379, 0.25], ["O", "8e", 0.3737, 0, 0]], "relaxed_in": "r²SCAN", "starting_structure": "a calculated one from the Materials Project"}, "values": {"binding_energy_from_the_valence_band_top_eV": 454.67, "binding_energy_shift_eV": 0.87, "initial_state_part_eV": -1.59, "screening_part_eV": 2.46, "counted_from": "the valence band's top", "reference_counted_from": "the Fermi level"}, "ground_state": {"method": "r²SCAN", "program": "our DFT code", "energy_above_hull_meV_per_atom": 0, "magnetic_order": "none"}, "run_times": {"this_property": ["Our DFT code, r²SCAN DFPT permittivity and Born charges with their ground state (12 atoms, 75 k-points, further k-points of its own for the field's response): 9 s on 16 vCPUs (AMD EPYC).", "pydefect, image-charge correction: 2 s on 4 vCPUs (AMD EPYC).", "Its runs, timed or not, include those on its reference."]}}